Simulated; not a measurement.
{"formula": "KAg2SbS4", "space_group": "I-42m", "property": "relaxed structure and ground state", "method": {"name": "r²SCAN", "program": "dft", "spin_orbit_shift_from": {"band gap": "r²SCAN+SOC", "formation energy": "r²SCAN+SOC"}, "in_general": "The crystal is relaxed with density functional theory in a plane-wave PAW code, using r²SCAN, a meta-GGA functional, with spin. DFT starts from a learned potential's guess (PET-MAD or PET-OMat) where that lies near the starting structure, and from the starting structure too where the guess goes far. A few collinear magnetic orders are tried wherever a moment survives, and the relaxation keeps the starting symmetry unless such an order lowers it. All this is at 0 K, for perfectly ordered crystals, without zero-point energy, spin–orbit coupling, a Hubbard U or long-range dispersion forces."}, "structure": {"cell": {"a": 6.857, "c": 8.64}, "sites": [["K", "2a", 0, 0, 0], ["Ag", "4d", 0, 0.5, 0.25], ["Sb", "2b", 0, 0, 0.5], ["S", "8i", 0.199, 0.199, 0.344]], "relaxed_in": "r²SCAN", "starting_structure": "a measured one from the Crystallography Open Database", "before_relaxation": {"space_group": "I-42m", "cell": {"a": 6.886, "c": 8.438}, "sites": [["K", "2a", 0, 0, 0], ["Ag", "4d", 0, 0.5, 0.25], ["Sb", "2b", 0, 0, 0.5], ["S", "8i", 0.199, 0.199, 0.342]]}}, "values": {"volume_Å3_per_atom": 25.39, "density_g_per_cm3": 4.13, "formation_energy_eV_per_atom": -0.492, "cohesive_energy_eV_per_atom": 3.11, "band_gap_eV": 0.75, "least_direct_gap_eV": 1.54, "formation_energy_with_spin_orbit_eV_per_atom": -0.488, "band_gap_with_spin_orbit_eV": 0.74, "magnetic_order": "none"}, "measured": ["Measured at an unlisted temperature: a = 6.886 Å and c = 8.438 Å (Schimek et al., Journal of Solid State Chemistry, 1996; COD 1509659). The relaxed volume is 1.5% larger. In the measured cell, the relaxed fractional coordinates put every atom within 0.02 Å of its measured place."], "notes_on_the_results": {"notes": ["Relaxed KAg₂SbS₄: space group I-42m, 8 atoms in the primitive cell, 25.39 Å³ per atom, 4.13 g/cm³", "Neighbours: K has 8 S (4 at 3.22 and 4 at 3.54 Å) [KS₈ triangular dodecahedron]. Ag has 4 S at 2.60 Å [AgS₄, with angles of 96 and 144°]. Sb has 4 S at 2.35 Å [SbS₄ tetrahedron]. S has 1 Sb at 2.35 Å, 2 Ag at 2.60 Å and 2 K at 3.22 and 3.54 Å.", "Formation energy: −0.492 eV per atom, from bcc K (space group Im-3m), fcc Ag (space group Fm-3m), rhombohedral Sb (space group R-3m) and orthorhombic S₈ (space group Fddd).", "Magnetism: no moments survive from a start with parallel spins.", "Band gap (r²SCAN): 0.75 eV, indirect, from the zone-boundary point k = (0, 0, 1) to Γ. The least direct gap is 1.54 eV, at the zone-boundary point k = (0, 0, 1). Here k is in the reciprocal axes of the conventional cell.", "Band gap in r²SCAN, with spin–orbit coupling: 0.74 eV, against 0.75 eV without it. With it the least direct gap is 1.54 eV.", "In r²SCAN the coupling raises the formation energy by 0.004 eV per atom, to −0.488."]}, "run_times": {"this_calculation": ["r²SCAN single point, 4 runs (8 atoms): from 12 s (75 k-points, spin-polarised) to 22 s (6×6×6 k-mesh) on 4 vCPUs (Intel Xeon), summing to 60 s.", "r²SCAN relaxation, 2 runs (8 atoms): 18 s (75 k-points, 6 steps) and 20 s (5×5×5 k-mesh, 2 steps) on 4 vCPUs (Intel Xeon).", "r²SCAN single point with band energies, 2 runs (8 atoms, 5×5×5 k-mesh): 16 s (bands at 6 k-points) and 22 s (bands at 66 k-points) on 4 vCPUs (Intel Xeon).", "r²SCAN+SOC single point with band energies (8 atoms, 75 k-points, bands at 9 k-points): 31 s on 4 vCPUs (Intel Xeon).", "Together these used 11 vCPU-minutes."]}}